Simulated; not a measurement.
{"material": "amorphous SiO₂/largely crystalline HfO₂ with an oxide layer of 75% Ac and 25% Eu", "family": "dipole layers between amorphous silica and largely crystalline hafnia", "design": {"dopant": "Eu", "codopant": "Ac", "share": 75}, "added_cations_1e14_per_cm2": {"Ac": 5.44, "Eu": 1.81}, "method": "Learned potentials made this structure. NEP89 quenched the two films, and PET-MAD relaxed them, and then, with every mass set to 25 u, melted the middle of the stack at 5000 K, held it at 3200 K for 4.5 ps, cooled it to 1400 K in 9 ps and then to 100 K, and relaxed it. r²SCAN in VASP at 420 eV (PAW, Γ point, dipole correction) then relaxed it for up to 12 steps, towards 0.12 eV/Å. Atoms tagged 0 stayed where the potentials put them, and those tagged 2 moved as one body. A threshold shift is the vacuum step of a blank, which is the same stack with a layer of HfO₂, less this stack's. The learned potential is poor for open 4f shells, so it melted Y in place of Eu, and only the DFT relaxation tells the two apart. There Eu is trivalent, with its 4f electrons held in the core, so their levels are left out of the gap. Our DFT code has no PAW file of Eu, Gd or Yb with 4f in the core, so VASP calculated these cells. The undoped ones are our DFT code's.", "check_against_measurements": "This method missed its check: for six elements, differences between mean shifts were 0.32 V off, where 0.25 was allowed and predicting no change gives 0.44. That supports a large change's direction, and not its size. The other quantities are unchecked. No measured shift was compared for Ac. No measured shift was compared for Eu.", "limits": "There is no silicon channel, gate metal or fixed charge, and the layer was put at the interface by hand. The potentials have no explicit long-range electrostatics. PET-MAD's energies favour large dipoles more than r²SCAN's do, so it probably exaggerates differences between layers. The slab's free faces can set its gap. The melt's height is fixed by an assumed volume for each oxide, which the added thickness mostly repeats.", "note": "This is one small glass. Its step scatters from glass to glass by 0.6 to 1.2 V, depending on the layer, so only the mean of many is a prediction. A state's shares are of its weight inside VASP's PAW spheres, and another division would give other shares.", "zero_of_the_shifts": "The blank only adds HfO₂ to HfO₂, which should shift nothing, yet its vacuum step lies 0.26 ± 0.05 V from that of the stack with no layer, for an unknown cause. So the zero of these shifts is unsure by about that much, and those from the blank were mostly more negative than the measured ones.", "threshold_shift_of_all_cells_V": {"mean": -0.591, "standard_error": 0.068, "cells": 127, "mean_from_the_stack_with_no_layer": -0.326}, "r2SCAN": {"vacuum_step_hafnia_less_silica_eV": 0.493, "slab_gap_eV": 3.08, "highest_filled_state_shares": {"O": 0.89, "Si": 0.0, "Hf": 0.06, "Ac": 0.04, "Eu": 0.0}, "lowest_empty_state_shares": {"O": 0.48, "Si": 0.45, "Hf": 0.0, "Ac": 0.06, "Eu": 0.01}, "threshold_shift_V": -1.459, "largest_force_left_eV_per_angstrom": 1.045, "dopants": {"Ac": {"effective_coordination_number": 4.99, "oxygen_bond_angstrom": 2.499, "share_of_its_oxygens_on_Si": 0.56, "share_of_its_oxygens_on_Hf": 0.44}, "Eu": {"effective_coordination_number": 5.28, "oxygen_bond_angstrom": 2.305, "share_of_its_oxygens_on_Si": 0.18, "share_of_its_oxygens_on_Hf": 0.73}}, "Si_O_Si_bridges": 40, "oxygens_on_one_Si": 16, "O_O_bonds": 0}, "HSE06_on_that_structure": {"slab_gap_eV": 4.025}, "structure_from_the_learned_potentials": {"cell_angstrom": [10.5, 10.5, 30.0], "elements": "O Si Si Si O O O Si O O O O O O O Si O O Si Si O O Si O O Si O O Si O Si O Si O Si O O O Si O O O O O Si Si O O O Si O O O O Si O O Si O O O O O Si O Si O Si Si Si O O O O Hf O O O Hf Hf O Hf O Hf Hf O O Hf O O O O Hf O O O O Hf Hf O O O Hf O O Hf O O O O Hf O Hf Hf O O Hf Hf Hf O O O O O O O O O Hf O O Hf Hf Hf Hf O O O O Hf O O O O Ac O O Eu O O O Ac O O Ac O Ac Ac O O O Eu O Ac", "tags": "00010101100101010011101101110001011110000001000010010101011110101100010112121211111222221212111212222222112122211212121121221211112122121122211111111111111111111111", "positions_angstrom": [[7.743, 0.365, 5.738], [9.655, 6.299, 8.357], [7.18, 1.645, 6.613], [8.669, 6.075, 11.294], [1.966, 5.513, 5.94], [2.477, 3.329, 9.892], [10.245, 7.582, 7.572], [2.111, 9.628, 10.51], [0.647, 9.475, 11.096], [6.762, 8.245, 5.544], [7.498, 1.3, 8.191], [8.662, 4.495, 11.47], [8.402, 5.485, 7.706], [5.858, 9.577, 12.698], [0.429, 5.288, 8.278], [6.997, 7.996, 15.497], [3.124, 0.401, 6.965], [3.268, 7.054, 7.703], [3.284, 7.635, 12.534], [10.495, 3.509, 14.883], [7.112, 6.587, 11.476], [9.973, 4.476, 5.987], [5.575, 5.95, 11.308], [4.55, 6.645, 12.371], [5.882, 6.712, 7.531], [0.521, 6.26, 13.49], [8.22, 0.456, 12.428], [7.201, 10.062, 10.3], [1.796, 0.036, 7.834], [5.55, 1.588, 6.414], [4.544, 6.226, 8.289], [3.132, 8.597, 11.239], [3.195, 3.532, 8.381], [9.237, 6.635, 9.875], [0.96, 0.896, 15.712], [0.858, 10.034, 14.844], [0.545, 4.67, 13.849], [1.057, 1.199, 8.729], [6.973, 10.341, 8.74], [4.412, 6.795, 5.404], [4.245, 4.676, 7.907], [9.366, 8.758, 5.552], [4.045, 2.17, 8.49], [5.592, 4.382, 11.632], [7.913, 9.271, 6.133], [8.308, 4.665, 6.309], [7.144, 5.593, 5.505], [2.264, 9.379, 8.88], [0.356, 2.223, 11.064], [2.872, 6.86, 6.125], [5.365, 10.351, 8.382], [4.896, 6.32, 9.858], [7.734, 9.245, 7.782], [2.596, 0.747, 10.788], [6.051, 6.814, 5.919], [8.284, 8.581, 14.724], [7.751, 3.126, 6.283], [6.753, 0.096, 11.829], [6.402, 6.535, 15.031], [3.64, 8.576, 13.818], [0.258, 7.195, 14.73], [1.903, 3.441, 7.369], [9.753, 6.645, 12.431], [0.908, 4.65, 6.846], [1.942, 6.723, 12.791], [4.88, 9.649, 14.061], [0.64, 10.018, 6.863], [0.274, 8.526, 6.372], [4.538, 0.976, 7.532], [1.599, 1.912, 10.127], [1.712, 7.989, 5.734], [6.065, 1.528, 11.557], [6.06, 4.244, 20.865], [2.152, 5.93, 22.774], [9.911, 2.503, 20.452], [10.126, 2.435, 22.568], [5.306, 3.389, 14.544], [2.153, 9.43, 22.777], [4.739, 2.594, 20.486], [4.632, 5.937, 20.444], [10.352, 3.769, 16.462], [9.894, 5.934, 20.43], [8.699, 4.191, 20.596], [3.619, 9.429, 24.175], [6.283, 0.686, 23.073], [7.399, 2.437, 22.775], [4.871, 5.935, 22.591], [6.283, 7.684, 23.073], [7.23, 3.91, 16.829], [4.914, 0.683, 24.547], [5.986, 2.53, 18.916], [7.729, 4.186, 24.591], [9.835, 9.466, 20.46], [8.68, 0.739, 20.579], [0.715, 4.185, 20.893], [7.396, 9.436, 22.778], [8.567, 2.532, 18.756], [3.619, 2.429, 24.175], [8.876, 2.434, 24.155], [10.168, 7.685, 24.522], [7.728, 0.687, 24.59], [10.124, 5.934, 22.568], [3.618, 5.929, 24.172], [4.871, 9.435, 22.592], [0.754, 7.765, 20.927], [8.686, 2.386, 16.783], [2.471, 7.679, 24.591], [2.128, 7.789, 17.186], [2.471, 4.179, 24.591], [4.914, 7.681, 24.548], [1.039, 0.68, 23.056], [3.346, 6.168, 18.835], [2.059, 7.746, 19.275], [1.039, 4.179, 23.053], [2.156, 0.893, 16.824], [2.47, 0.679, 24.596], [7.291, 4.304, 19.088], [8.876, 5.933, 24.155], [1.803, 0.686, 18.934], [3.384, 1.922, 19.151], [10.169, 4.181, 24.524], [8.746, 7.71, 20.614], [10.166, 0.684, 24.523], [4.914, 4.183, 24.549], [0.698, 2.389, 18.9], [4.872, 2.436, 22.592], [3.144, 9.687, 19.382], [5.982, 9.403, 18.928], [4.743, 9.286, 20.51], [6.061, 7.647, 20.864], [2.154, 2.428, 22.777], [7.328, 7.677, 19.099], [1.038, 7.68, 23.053], [8.875, 9.434, 24.155], [7.224, 0.591, 19.07], [7.398, 5.935, 22.776], [4.42, 0.67, 14.279], [8.497, 5.956, 18.827], [7.729, 7.684, 24.59], [6.283, 4.185, 23.074], [10.124, 9.434, 22.568], [3.529, 4.212, 20.519], [0.73, 6.11, 18.942], [0.817, 0.653, 20.851], [4.274, 2.637, 12.586], [7.453, 7.812, 17.032], [7.189, 1.034, 17.067], [2.022, 4.213, 18.87], [5.758, 0.682, 20.839], [8.907, 3.122, 14.543], [5.684, 9.018, 15.337], [3.978, 6.415, 16.6], [0.631, 9.4, 18.835], [8.522, 9.453, 18.8], [9.916, 9.337, 13.091], [5.936, 5.958, 18.815], [4.657, 2.133, 16.645], [8.588, 2.365, 10.841], [3.436, 4.162, 16.979], [1.013, 2.206, 14.683], [10.03, 0.847, 16.518], [7.079, 4.513, 14.758], [3.521, 7.639, 20.792], [10.213, 8.469, 16.701]]}, "structure_after_r2SCAN": {"cell_angstrom": [10.5, 10.5, 30.0], "elements": "O Si Si Si O O O Si O O O O O O O Si O O Si Si O O Si O O Si O O Si O Si O Si O Si O O O Si O O O O O Si Si O O O Si O O O O Si O O Si O O O O O Si O Si O Si Si Si O O O O Hf O O O Hf Hf O Hf O Hf Hf O O Hf O O O O Hf O O O O Hf Hf O O O Hf O O Hf O O O O Hf O Hf Hf O O Hf Hf Hf O O O O O O O O O Hf O O Hf Hf Hf Hf O O O O Hf O O O O Ac O O Eu O O O Ac O O Ac O Ac Ac O O O Eu O Ac", "tags": "00010101100101010011101101110001011110000001000010010101011110101100010112121211111222221212111212222222112122211212121121221211112122121122211111111111111111111111", "positions_angstrom": [[7.743, 0.365, 5.738], [9.655, 6.299, 8.357], [7.18, 1.645, 6.613], [8.634, 6.473, 11.379], [1.966, 5.513, 5.94], [2.438, 3.363, 9.872], [10.245, 7.582, 7.572], [2.144, 9.707, 10.495], [0.702, 9.425, 11.049], [6.762, 8.245, 5.544], [7.498, 1.3, 8.191], [8.549, 4.995, 12.031], [8.402, 5.485, 7.706], [5.784, 9.833, 12.579], [0.429, 5.288, 8.278], [7.013, 8.518, 15.298], [3.124, 0.401, 6.965], [3.268, 7.054, 7.703], [3.355, 7.838, 12.453], [10.446, 3.989, 14.623], [7.071, 7.024, 11.323], [9.973, 4.476, 5.987], [5.637, 6.174, 11.26], [4.575, 6.773, 12.342], [5.882, 6.712, 7.531], [0.533, 6.722, 13.299], [8.099, 0.812, 12.333], [7.182, 10.066, 10.291], [1.796, 0.036, 7.834], [5.55, 1.588, 6.414], [4.544, 6.226, 8.289], [3.322, 8.814, 11.165], [3.195, 3.532, 8.381], [9.231, 6.604, 9.858], [0.919, 1.458, 15.572], [0.842, 10.536, 14.824], [0.464, 5.13, 13.574], [1.057, 1.199, 8.729], [6.973, 10.341, 8.74], [4.412, 6.795, 5.404], [4.245, 4.676, 7.907], [9.366, 8.758, 5.552], [4.045, 2.17, 8.49], [5.882, 4.61, 11.563], [7.913, 9.271, 6.133], [8.308, 4.665, 6.309], [7.144, 5.593, 5.505], [2.264, 9.379, 8.88], [0.156, 2.333, 10.93], [2.872, 6.86, 6.125], [5.365, 10.351, 8.382], [4.838, 6.402, 9.844], [7.734, 9.245, 7.782], [2.496, 0.854, 10.801], [6.051, 6.814, 5.919], [8.308, 9.011, 14.494], [7.751, 3.126, 6.283], [6.693, 0.316, 11.696], [6.4, 7.07, 14.839], [3.667, 8.779, 13.751], [0.407, 7.689, 14.536], [1.903, 3.441, 7.369], [9.744, 7.228, 12.321], [0.908, 4.65, 6.846], [1.974, 6.99, 12.563], [4.806, 9.982, 13.906], [0.64, 10.018, 6.863], [0.274, 8.526, 6.372], [4.538, 0.976, 7.532], [1.469, 1.976, 10.115], [1.712, 7.989, 5.734], [5.974, 1.707, 11.29], [6.046, 5.029, 20.576], [2.111, 6.729, 22.471], [9.855, 3.274, 20.165], [10.084, 3.234, 22.264], [5.328, 3.722, 14.294], [2.112, 10.23, 22.474], [4.71, 3.39, 20.202], [4.612, 6.698, 20.164], [10.299, 4.412, 16.162], [9.867, 6.71, 20.128], [8.671, 4.96, 20.263], [3.577, 10.228, 23.871], [6.242, 1.485, 22.77], [7.357, 3.236, 22.472], [4.829, 6.734, 22.287], [6.242, 8.483, 22.77], [7.274, 4.628, 16.529], [4.872, 1.482, 24.244], [5.928, 3.331, 18.63], [7.688, 4.985, 24.288], [9.81, 10.236, 20.182], [8.662, 1.513, 20.329], [0.664, 5.002, 20.598], [7.354, 10.235, 22.475], [8.495, 3.241, 18.507], [3.577, 3.228, 23.872], [8.834, 3.233, 23.852], [10.126, 8.484, 24.219], [7.686, 1.486, 24.287], [10.083, 6.733, 22.264], [3.576, 6.728, 23.869], [4.829, 10.234, 22.288], [0.747, 8.538, 20.658], [8.614, 3.025, 16.534], [2.429, 8.478, 24.288], [2.232, 8.603, 17.005], [2.429, 4.978, 24.287], [4.873, 8.48, 24.245], [0.997, 1.479, 22.752], [3.286, 6.917, 18.633], [2.088, 8.553, 19.042], [0.997, 4.978, 22.75], [2.158, 1.601, 16.629], [2.429, 1.478, 24.292], [7.267, 5.065, 18.758], [8.834, 6.732, 23.852], [1.741, 1.44, 18.686], [3.316, 2.688, 18.933], [10.128, 4.98, 24.22], [8.74, 8.471, 20.349], [10.125, 1.483, 24.22], [4.873, 4.982, 24.246], [0.628, 3.127, 18.636], [4.83, 3.235, 22.289], [3.098, 10.487, 19.192], [5.934, 10.161, 18.651], [4.727, 10.068, 20.233], [6.048, 8.432, 20.595], [2.112, 3.227, 22.474], [7.3, 8.449, 18.866], [0.997, 8.48, 22.75], [8.833, 10.233, 23.852], [7.202, 1.342, 18.839], [7.356, 6.734, 22.473], [4.232, 0.971, 13.992], [8.46, 6.731, 18.564], [7.687, 8.483, 24.286], [6.242, 4.984, 22.77], [10.082, 10.233, 22.264], [3.521, 4.982, 20.256], [0.629, 7.003, 18.578], [0.777, 1.427, 20.588], [4.198, 2.878, 12.437], [7.456, 8.46, 16.835], [7.104, 1.741, 16.837], [1.992, 4.97, 18.544], [5.747, 1.469, 20.55], [8.875, 3.49, 14.309], [5.676, 9.521, 15.194], [4.085, 7.151, 16.402], [0.598, 10.155, 18.577], [8.454, 10.212, 18.594], [9.967, 9.858, 13.015], [5.895, 6.722, 18.527], [4.604, 2.797, 16.498], [8.315, 2.929, 11.112], [3.403, 4.878, 16.71], [0.987, 2.706, 14.45], [10.008, 1.553, 16.377], [7.051, 5.03, 14.323], [3.544, 8.426, 20.524], [10.268, 8.77, 16.593]]}, "run_times": ["melt and quench of 2 cells with the learned potential PET-MAD, 64 runs (164 atoms): 3,180 to 7,196 s each on 4 vCPUs (AMD EPYC).", "r²SCAN relaxation in VASP, 128 runs (164 atoms): 1,221 to 12,076 s each on 16 vCPUs (AMD EPYC, Intel Xeon).", "HSE06 single point in VASP, 4 runs (164 atoms): 1,514 to 2,201 s each on 16 vCPUs (AMD EPYC)."]}